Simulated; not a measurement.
{"formula": "KTlB2Br8", "space_group": "R-3", "property": "Bader charges", "method": {"name": "r²SCAN+rVV10, with Bader's analysis of the density", "program": "our DFT code", "known_error": "In our tests on over 100 crystals, our DFT code's and VASP's mean charges of an element differed by 0.01 e in the median, and by about 0.3 e at most, in perchlorates, where our DFT code's match a calculation with all the electrons."}, "notes": ["A Bader charge is not an oxidation state: in a salt it's usually smaller, and in an alloy it also counts how the atoms share the space.", "Our own script averages the atoms' charges, and gives any maximum of the density on a bond between two like atoms of a non-metal or metalloid to those atoms.", "The values leave out spin–orbit coupling.", "The remaining notes are on the crystal's structure and ground state.", "Without spin–orbit coupling, the gap in r²SCAN+rVV10 of a halide of Tl or Pb is typically about 10% too narrow.", "With spin–orbit coupling a gap in r²SCAN+rVV10 is usually too narrow, so it needn't be nearer the real one than the gap without."], "structure": {"cell": {"a": 6.601, "c": 28.169}, "sites": [["K", "3a", 0, 0, 0], ["Tl", "3b", 0, 0, 0.5], ["B", "6c", 0, 0, 0.2404], ["Br", "6c", 0, 0, 0.1692], ["Br", "18f", 0.0169, 0.4165, 0.9317]], "relaxed_in": "r²SCAN+rVV10", "starting_structure": "a calculated one from the Alexandria database"}, "values": {"mean_charges_e": {"K": 0.87, "Tl": 0.75, "B": 1.53, "Br": -0.58}, "mean_basin_volumes_Å3": {"K": 22.9, "Tl": 31.6, "B": 4.4, "Br": 36.3}}, "ground_state": {"method": "r²SCAN+rVV10", "program": "our DFT code", "energy_above_hull_meV_per_atom": 6, "magnetic_order": "none"}, "run_times": {"this_property": ["Our DFT code, r²SCAN+rVV10 single point with Bader charges (12 atoms, 108 k-points): 39 s on 4 vCPUs (Intel Xeon)."]}}